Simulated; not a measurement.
{"property": "binding of a point defect to a dislocation", "host": "GaP", "host_structure": "zinc-blende", "dislocation": "perfect 60° dislocation", "burgers_vector": "1/2⟨110⟩, 3.86 Å long", "line": "⟨110⟩", "glide_plane": "{111}", "core": "Ga core", "form": "glide set, with a 5/7 ring and a single period (rings as seen along the line)", "defect": "C in place of Ga", "series": ["Substitutes for Ga, and its vacancy, at the perfect 60° dislocation (Ga core) in GaP, by defect", "C in place of Ga at the dislocations of GaP, by dislocation"], "definition": "The defect's energy in the perfect crystal less that at its best place found at the core, each over the same cell without it, so that a positive value means attraction. The defect is defined by the atoms added and removed, and may take any shape. The main value has the Fermi level at the middle of each method's own gap, and on each side the charge that HSE06 makes stable there, among those found. The cores' own bands keep their filling. The guest has left its site and is bonded to Ga, as when it changes places with a neighbour, both at the core and in the perfect crystal. No start had the guest and that neighbour far apart, which may be lower still.", "cell": "A periodic cell of 576 atoms, 15.4 Å long along the line, has two straight dislocations of opposite sign. Each lies 19 Å from the nearest other, and the cell was strained to cancel its mean stress, except along the line. They were begun undissociated, and the cell is too small for widely split partials. The two cores are chemically unlike, and can carry opposite charges, which shifts each one's electrostatic potential. One dislocation takes the defect.", "method": "Plane-wave PAW DFT in our DFT code, at 0 K, with no vibrations or spin–orbit coupling. Every run has a cutoff of 330 eV (the middle of its fade, and below the program's default for many elements) and Gaussian smearing of 0.01 eV. r²SCAN relaxed the structures, at its own lattice. The values in HSE06 and a dielectric-dependent r²SCAN hybrid (10.7% exact exchange, which is 1/ε∞ in r²SCAN) are single points on those. Each supercell's energy follows our DFT code's search for lower electronic states, magnetic ones included. The reference is a perfect supercell of 576 atoms with the same length along the line. Forces are under 0.02 eV/Å, at the k-point (¼, ¼, ¼). Charged cells have Kumagai and Oba's correction, with r²SCAN's static permittivity (a mean of 11.4), and the two cells are aligned by the potential at the atoms farthest from the cores. A charge counts only where our own test finds its carriers bound to the defect, and not spread through the cell or along a core. A carrier that only a hybrid's own relaxation would trap is missed.", "search": "At the core the learned potential PET-MAD made 56 relaxations, from unlike sites and from random leaps. At each charge of the main search another learned potential relaxed 36 starts. DFT relaxed 33 structures: the lowest of those and some sites picked for their strain or bonding, and at other charges its own lowest and some with a bond opened, and some in which the guest had changed places with a neighbour, on selected bonds only. The perfect crystal was searched likewise, with 12 in DFT, some from such a change of places.", "known_errors": "This kind of calculation missed its small check against measurements. In Si, r²SCAN binds neutral O 44% and neutral B 90% more strongly than measured, and neutral Au 53% more weakly, though measurements average over sites. A weaker check of sites, mostly against images of nitride alloys, passed with 9 of 10: in eight cases in GaN, AlN and diamond (four from one experiment) r²SCAN puts the solute on the observed side of the core, as its size alone would, and in GaN it picks the dislocation that gathers more Al, but not the one that gathers more Mg. Binding energies in other hosts, and the charge levels, are unchecked. In 15 repeats, a cell with 1.8 times the atoms changed r²SCAN's binding by 0.025 eV (3%) on average, and by up to 0.08 eV (20%) for a charged dopant in GaAs. In 5, a longer line changed it by 0.016 eV (1%) on average. In 29 random cases, two searches from different seeds, one twice as wide and neither with exchanges of atoms, gave main values within 0.05 eV in 25. For a vacancy and an interstitial in SiC they differed by 0.6 and 0.7 eV (19 and 66%). In 6 cases the energy at some charge differed by over 0.1 eV, so the other charges and the levels are less sure. On 67 bindings in 14 semiconductors, r²SCAN in VASP differed by 0.024 eV (2%) on average, and at most by 0.18 eV (43%), for Cu in InP. That leaves out five in which VASP ended in another spin state, and those in which it gave no value. In 58 tests of r²SCAN, PBEsol and RPBE on small cells, these settings gave forces within 0.5% of those at 600 eV with the default cores.", "doubts": ["A charged defect's binding here includes the electrostatic potential of a charged line, which depends on the distance to the other core, and in a real crystal on its screening."], "charge": {"at_the_core": -1, "in_the_perfect_crystal": 1}, "binding_energy_eV": {"r²SCAN": 3.29, "HSE06": 3.14, "dielectric-dependent r²SCAN hybrid": 3.32}, "agreement": "All find attraction. They span 0.18 eV, or 6% of their mean size.", "by_charge": {"+1": {"r²SCAN at the core": "1 P + 3 Ga at 1.80–2.12 Å, 0.0 μB, and metastable, as freeing carriers to a band gains 0.24 eV", "r²SCAN in the perfect crystal": "1 P + 3 Ga at 1.82–2.14 Å, 0.0 μB"}, "0": {"r²SCAN at the core": "2 P + 1 Ga at 1.81–2.09 Å, 1.0 μB, and metastable, as freeing carriers to a band gains 0.10 eV", "r²SCAN in the perfect crystal": "1 P + 3 Ga at 1.83–2.12 Å, 1.0 μB"}, "−1": {"r²SCAN at the core": "1 P + 3 Ga at 1.81–2.04 Å, 0.0 μB", "r²SCAN in the perfect crystal": "3 P at 1.82–1.83 Å, 0.0 μB", "binding_eV": {"r²SCAN": 3.75, "HSE06": 3.83}}, "−2": {"r²SCAN at the core": "2 P + 1 Ga at 1.79–2.02 Å, 1.0 μB, but not stable while the clean core is neutral, so the core itself may hold these carriers", "r²SCAN in the perfect crystal": "not calculated"}, "−3": {"r²SCAN at the core": "2 P + 1 Ga at 1.78–2.03 Å, 0.0 μB, but not stable while the clean core is neutral, so the core itself may hold these carriers", "r²SCAN in the perfect crystal": "not calculated"}}, "charge_levels": {"about": "Transitions between the charges that count, in eV above the perfect crystal's valence edge, so with no shallow, hydrogen-like ones. HSE06 has only the charges that r²SCAN makes stable, or nearly so, in or near its gap, at the core or in the crystal. The core's are given only within the window in which the clean core stays neutral, as judged by the clean array's bands and by opening or forming a bond to trap two carriers, with like trials of one. Here it's narrowed by a deeper trap, which separate runs found by relaxing a guest's charged form without the guest.", "r²SCAN": {"crystal's_gap": 1.85, "in_the_perfect_crystal": {"+1/0": 1.11, "0/−1": 1.2}, "window": [0.22, 1.11], "at_the_core": "none found", "binding_eV_with_the_Fermi_level_at_the_window's_ends": [1.88, 3.66]}, "HSE06": {"crystal's_gap": 2.23, "in_the_perfect_crystal": {"+1/−1": 1.46}, "window": [0.28, 1.47], "at_the_core": "none found", "binding_eV_with_the_Fermi_level_at_the_window's_ends": [1.47, 3.83]}}, "by_place": {"about": "r²SCAN's binding at each unlike place that it relaxed, with the charge +1 there and in the perfect crystal. It leaves out 5 where the defect didn't hold that charge or the other dislocation changed, which may be lower. In the crystal the guest has changed places with a neighbour, so a place where it has kept its site is omitted, unless that is the best. Where the guest has left its site, x and y are its own, and the volume is that site's.", "columns": ["x from the core's middle (Å)", "y", "the clean site's volume (% over the crystal's)", "nearest atoms", "binding (eV)"], "rows": [[2.6, 3.0, 0.0, "1 P + 3 Ga at 1.80–2.12 Å", 1.21], [-0.6, 3.4, -6.7, "1 P + 3 Ga at 1.78–2.10 Å", 1.08]]}, "structures_in_r²SCAN": {"about": "Of the main states. Atoms are given in Å from the guest, with z along the line, and at the core y normal to {111}. The crystal's nearest neighbours are 2.36 Å apart. A Löwdin charge depends on its basis, and suits only a comparison of the two places.", "clean_core": {"period_ang": 3.86, "in_7.71_ang_of_line": {"rings_of_3_4_5_or_7_atoms": {"5": 2, "7": 6}, "atoms_without_their_four_usual_neighbours": {"Ga bonded to 1 Ga and 2 P": 2, "Ga bonded to 1 Ga and 3 P": 2}}, "shortest_and_longest_bonds_ang": {"Ga–P": [2.28, 2.56], "Ga–Ga": [2.41, 2.41]}, "least_and_greatest_bond_angle_deg": [93, 143]}, "at_the_core": {"ang_from_the_core's_middle": 3.2, "side": "the extra half-plane's (compressed)", "clean_site's_Voronoi_volume_percent_over_the_crystal's": 18.7, "clean_site's_neighbours": {"Ga": 1, "P": 2}, "electron's_potential_energy_at_the_clean_site_over_the_far_atoms'_eV": -0.22, "nearest_atoms": "1 P + 3 Ga at 1.81–2.04 Å", "ang_off_its_site": 2.31, "host_atoms_that_moved_over_0.3_bonds": 1, "Lowdin_charge_e": -0.76, "moment_added_to_the_cell_muB": 0.0, "charge_correction_eV": 0.06, "shape": "The guest has left its site and is bonded to Ga, as when it changes places with a neighbour. The clean site is the one that it has left.", "atoms": ["C 0.00 0.00 0.00", "P 0.30 -1.79 -0.09", "Ga -0.91 0.65 1.68", "Ga -0.93 0.70 -1.66", "Ga 1.90 0.72 -0.23", "P -1.41 -3.12 0.48", "P 3.08 -0.05 1.62", "P -3.08 -0.20 -1.70", "Ga 0.40 -2.20 -2.73", "Ga 2.45 -2.26 1.17", "P -1.09 2.98 1.89", "P 2.12 3.03 -0.19", "P 0.02 -0.07 -3.72", "P -3.07 -0.16 2.09", "P -1.11 3.02 -1.89", "P 0.01 -0.02 3.75", "P 3.13 -0.11 -2.14", "Ga -2.76 -2.54 -1.45"]}, "in_the_perfect_crystal": {"nearest_atoms": "1 P + 3 Ga at 1.82–2.14 Å", "ang_off_its_site": 2.14, "host_atoms_that_moved_over_0.3_bonds": 1, "Lowdin_charge_e": -0.74, "moment_added_to_the_cell_muB": 0.0, "charge_correction_eV": 0.07, "shape": "The guest has left its site and is bonded to Ga, as when it changes places with a neighbour.", "atoms": ["C 0.00 0.00 0.00", "P 0.00 -1.81 0.00", "Ga 1.96 0.84 0.00", "Ga -0.98 0.84 -1.70", "Ga -0.98 0.84 1.70", "P -2.07 -2.80 0.00", "P 1.04 -2.80 1.80", "P 1.04 -2.80 -1.80", "P -3.28 0.24 -1.90", "P 3.28 0.24 -1.90", "P -3.28 0.24 1.90", "P 3.28 0.24 1.90", "P 0.00 0.24 -3.80", "P 0.00 0.24 3.80", "P -1.08 3.25 1.88", "P -1.08 3.25 -1.88", "P 2.17 3.25 0.00"]}}, "run_times": ["r²SCAN relaxation of the host alone in the dipole's cell, with a search for lower electronic states, in our DFT code (576 atoms): 45 s on one H100.", "a search of a defect's sites and shapes, with the learned potential PET-MAD, 2 runs (576 atoms): 317 to 350 s each on 16 vCPUs (AMD EPYC 9755).", "r²SCAN relaxation of the defect in the dipole's cell, with a search for lower electronic states, in our DFT code, 33 runs (576 atoms): 45 to 316 s each on one H100.", "relaxations with a learned potential, and not DFT, 9 runs (576 atoms): 5 to 9 s each on one shared H100.", "r²SCAN relaxation of the host after the guest has left, in the dipole's cell, with a search for lower electronic states, in our DFT code, 5 runs (576 atoms): 47 to 57 s each on one H100.", "HSE06 single point of the defect in the dipole's cell, with a search for lower electronic states, in our DFT code, 4 runs (576 atoms): 86 to 98 s each on one H100.", "HSE06 single point of the host alone in the dipole's cell, with a search for lower electronic states, in our DFT code (576 atoms): 85 s on one H100.", "r²SCAN relaxation of carriers that the clean core traps, in the dipole's cell, with a search for lower electronic states, in our DFT code, 6 runs (576 atoms): 64 to 160 s each on one H100.", "HSE06 single point of carriers that the clean core traps, in the dipole's cell, with a search for lower electronic states, in our DFT code, 2 runs (576 atoms): 90 to 91 s each on one H100.", "dielectric-dependent r²SCAN hybrid single point of the defect in the dipole's cell, with a search for lower electronic states, in our DFT code (576 atoms): 118 s on one H100.", "dielectric-dependent r²SCAN hybrid single point of the host alone in the dipole's cell, with a search for lower electronic states, in our DFT code (576 atoms): 116 s on one H100.", "r²SCAN relaxation of the host alone in the perfect supercell, with a search for lower electronic states, in our DFT code (576 atoms): 35 s on one H200.", "r²SCAN relaxation of the defect in the perfect supercell, with a search for lower electronic states, in our DFT code, 12 runs (576 atoms): 42 to 150 s each on one H100.", "HSE06 single point of the defect in the perfect supercell, with a search for lower electronic states, in our DFT code, 3 runs (576 atoms): 86 to 100 s each on one H100.", "HSE06 single point of the host alone in the perfect supercell, with a search for lower electronic states, in our DFT code (576 atoms): 79 s on one H200.", "dielectric-dependent r²SCAN hybrid single point of the defect in the perfect supercell, with a search for lower electronic states, in our DFT code (576 atoms): 120 s on one H100.", "dielectric-dependent r²SCAN hybrid single point of the host alone in the perfect supercell, with a search for lower electronic states, in our DFT code (576 atoms): 112 s on one H200."]}